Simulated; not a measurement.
{"title": "Selective deposition: RuO₄ [ruthenium tetroxide] on a layer of the inhibitor HCOOH [formic acid] on bare TiN(100)", "layer": {"each_molecule_binds_by": "HCOOH → CHO₂* + ½ H₂", "molecules_in_the_full_cell": 10, "molecules_per_nm2": 5.6, "note": "The layer is taken as given here, whether or not it would form and last at a process's temperature."}, "notation": "A star marks what is bound to the surface, and an inhibitor's group is written as its formula in square brackets.", "series": [{"series": "Selective deposition: RuO₄ [ruthenium tetroxide] on a layer of HCOOH [formic acid] on each surface", "what_changes": "the surface"}, {"series": "Selective deposition: each precursor on a layer of HCOOH [formic acid] on bare TiN(100)", "what_changes": "the precursor"}, {"series": "Selective deposition: RuO₄ [ruthenium tetroxide] on a layer of each inhibitor on bare TiN(100)", "what_changes": "the inhibitor"}], "method": {"slab": "The slab was cut from the bulk crystal, with 4 atomic layers. The lowest 2 are held at the bulk's places. Its pattern was then repeated in a wider cell. Learned potentials proposed the layer's packing. For this record DFT relaxed all but the 80 held atoms of the slab's 200 (Ti₈₀C₁₀H₁₀N₈₀O₂₀), in a periodic cell of 13.36 by 13.36 Å at 90° (1.78 nm²) that is 25 Å high. Those atoms and that height are the full layer's.", "dft": "Plane-wave PAW DFT, with a cutoff of 540 eV (around which the plane waves fade out), a 2×2 mesh of k-points shifted from Γ by 0.5 and 0.5 of a step, Gaussian smearing of 0.2 eV and a dipole correction. Each gas is one molecule in a box, at the same cutoff. Structures were converged on r²SCAN+rVV10's own forces, to 0.05 eV/Å, or at worst 0.1, unless a doubt says otherwise, by our optimiser, in which a learned potential only chooses the next point. Each energy is then a single point with a search for lower electronic states, magnetic ones included. The values in optB88-vdW and rev-vdW-DF2 are such single points on r²SCAN+rVV10's structures, and not those methods' own minima or saddles.", "search": "The structures were proposed by the potential PET-MAD (PET-MAD-S 1.6, learned from r²SCAN without spin), with D3(BJ) added. For binding, the whole precursor was dropped on the layer from up to 26 starts, and the lowest were briefly annealed with the layer. A reaction's own start counts as bound too, unless the potential's way in to it has a hump that would hinder it. A lower start behind such a hump is noted, or listed as a reaction if it binds by over 1.8 eV. Each search's energies count from the lowest, in DFT, of a few forms of the layer alone, among them any lower one that it had itself made. These reactions were searched, unless a note says otherwise: the sort that is fastest on the clean face and up to two others, at the roomiest places that the layer leaves, and the likeliest of a few sorts of attack on the inhibitor. For each, the precursor was lowered into the layer from up to 26 starts, held with its bonds half made, and annealed. The lowest structures were climbed to saddles, or scanned along those bonds. Where the top was low, the precursor was also drawn back out by stages, to look for a higher point on its way in. DFT then converged the best path's top and its products, but didn't follow the path between them. A saddle has a negative curvature in DFT along the reacting bonds, and may have soft unstable motions besides. Where none was reached, the top is a structure that springs held, without the springs' energy, which can lie above or below the true saddle. Where the way in has a top too, the values are for the one whose free energy at 500 K is estimated to be higher, and each rate takes whichever is higher by its own method and temperature. A second learned potential also annealed some of the best structures, and its structure is used where DFT found that clearly lower. A lower pose or path, or another reaction altogether, may exist.", "warnings": "The optimiser's points go through the program's interface for dynamics, which can warn of a trajectory's energy whenever the search jumps to an unrelated structure. A real change of electronic state at a given structure shows against its single point, and is then listed as a doubt.", "states": "All of these are r²SCAN+rVV10's, unless a key names another method. An atom's number is its place in the cell, and a bonded neighbour is any atom within about 1.3 times the sum of the covalent radii, which at a saddle can be a mere contact. Energies count from the surface before the step, with any arriving gas far away. Atoms' moments are Hirshfeld's. The dipole is the whole cell's, and is positive where its positive end is on top. The room above a site is the mean distance to the inhibitors' nearest heavy atom from points 1.5, 3 and 4.5 Å above it, each counted up to 6 Å. Positions are those of the precursor and the atoms that hold it, with the vacuum along +z.", "rates": "Rates are by transition-state theory, from each named method's energies on r²SCAN+rVV10's structures, with a value for each temperature. The spread is the range of the methods' logarithms. rev-vdW-DF2 and optB88-vdW are close kin, so their agreement shows little. Gases are ideal, with their translation, rigid rotation, symmetry number and spin. Vibrations from the clean face are r²SCAN+rVV10's harmonic ones for the same sort of state without the inhibitor, so they leave out any entropy that crowding takes. Estimated vibrations come from a rule of ours, which turns a gas's rigid motions into soft vibrations and is fitted to calculated ones, so their prefactors are only typical ones. On 919 calculated states, most of them outside that fit, it misses the free energy's thermal part by 12% on average (about 13-fold in a rate at 280 °C), and by far more with bulky ligands, so it's shifted to match a like calculated state where there is one. Every site is taken to cover 0.2 nm², to match the calculated one, to ignore its neighbours and to trap each molecule that strikes it while it's empty. Desorption follows from that by detailed balance. “At once” marks a constant over kT/h, about 10¹³ s⁻¹, where this theory fails and no spread is given. A reaction's rate is how fast an unreacted site is converted for good, if that were its only reaction. A product can fall back until its by-product leaves, or until a further step uses it up, which is assumed to take a second. Only the time that a site spends unreacted is counted, so a rate can exceed that step's. The rate includes the wait for a molecule, so it can't exceed the collisions, and methods that all reach that limit may still differ on the barrier. Tunnelling, other conformers and a weakly bound molecule's free gliding are left out, so the spread isn't the whole error. These are single steps on an ideal face, and not rates of growth."}, "known_errors": ["This method's transition states missed our check against measurements: r²SCAN+rVV10 put 18 of 19, mostly of small molecules on silicon and metals, lower against the gas than experiments do, and was off by 0.38 eV on average (76% of their mean size, or 3.7 decades in a rate at 250 °C), and rev-vdW-DF2 by 0.30 eV (59%). A second check judged r²SCAN+rVV10's mean errors by pass marks that we fixed beforehand. Its measurements are mostly of small molecules, and its desorptions mostly of weakly bound ones, near 200 K. The 55 free-energy barriers to desorption from metals were 22% off, mostly too high, which passes, but is no better than guessing one value for all (rev-vdW-DF2 was 30% off, mostly too low, and misses). Without Au and Ag r²SCAN+rVV10's error is 32%, which would miss. The 31 on bare oxides and graphite were 18% off, which passes (rev-vdW-DF2 was 29% off, and misses). The 20 prefactors of desorption were 1.5 decades off, mostly too high, which only just passes, but is no better than guessing one value for all. The 16 free-energy barriers to a first reaction on metals were 26% off, mostly too low, which misses (rev-vdW-DF2 was 26% off, mostly too low, and misses). The 14 free-energy barriers to a layer's decomposition on metals were 51% off, mostly too high, which misses, and is no better than guessing one value for all (rev-vdW-DF2 was 50% off, and misses). The worst was four times too high, in a perfect layer that left its fragments no free site, and 3 more layers gave no value. The 10 chances that a precursor reacts at a collision were 4.2 decades off, too high in 8, which misses, and is no better than guessing one value for all (rev-vdW-DF2 was 4.0 decades off, too high in 8, and misses). About half of those references are our estimates from the dose that saturates a face, whereas the calculation is for its best site. The 12 chances that H₂ or CH₄ reacts at a collision with a metal were 1.6 decades off, too high in 12, which passes (rev-vdW-DF2 was 1.0 decades off, too high in 10, and passes). The 43 full layers' densities were 27% off, which misses. On metals the outcome was right for 42 of 43 molecules that react on heating, and 18 of 27 that leave whole, which misses. Another 5 of its slowest cases hadn't ended. No rate was checked for a precursor of Mo, Ru or Hf, on a native oxide, or for any precursor on a layer.", "The layer is one packing in a small periodic cell, on an ideal slab, and a missing molecule repeats in every cell. A real layer has a range of gaps, and boundaries and dirt, and can spread aside to make room. A co-reactant can also change it, as by hydrolysing a silane's remaining ligands. So these numbers don't say whether a real film grows. No barrier in a layer has been checked against a measurement.", "Forty cases on layers were searched again, from another seed and with twice the effort. In r²SCAN+rVV10, 76 bound states moved by 0.06 eV on average (5% of the binding), and three were lower by 0.2 to 0.9 eV. 126 reactions' tops moved by 0.15 eV (13% of their mean distance from the gas's level): 12 were lower by 0.2 to 1.3 eV, and 14 higher by 0.2 to 1.0. So the fastest rate at 250 °C moved over a hundredfold on 17 of 75 faces. Both searches share their potentials and their rules for sites, and can miss the same path.", "Outside the rates, energies are electronic ones, extrapolated to no smearing, with no zero-point, thermal or entropy terms and no spin–orbit coupling. They hold for this slab and coverage, and the slab's size wasn't varied for this case.", "These are calculated steps on ideal slabs, and no forecast of whether or where a film grows, even where the methods agree. A rule that we built on such steps called 22 of 50 published cases of selective deposition rightly (44%), where always saying “no selectivity” gets 25."], "on_the_full_layer": {"the_layer_alone": {"room_above_the_roomiest_site_Å": 2.8, "work_function_eV": 3.48, "dipole_e_Å": -0.99}, "binding": {"doubts": ["Some of these results are doubtful; see the notes after them."], "value": {"quantity": "adsorption energy of the whole precursor, which is negative where it binds", "eV": {"r²SCAN+rVV10": -0.96, "optB88-vdW": -0.89, "rev-vdW-DF2": -0.74}, "agreement": "The slab's 3 methods with dispersion agree on the sign, and span 0.22 eV, or 23% of r²SCAN+rVV10's value."}, "held_by": "the charge that it has traded with the surface, with no bond or hydrogen bond, going by distances", "shortest_distances_Å": {"its O to an inhibitor's H": 2.32}, "height_of_its_Ru_above_the_undisturbed_layer's_highest_heavy_atom_Å": 2.9, "bader_charge_of_the_bound_molecule_e": -0.54, "notes": ["optB88-vdW's values are less sure, since the program warned of the bound precursor (density in vacuum).", "rev-vdW-DF2's values are less sure, since the program warned of the bound precursor (density in vacuum)."], "notes_on_the_results": {"doubts": ["The bound precursor is partly or wholly an ion, with no bond to the face or the layer. Such ions repel, so this binding holds only for about one to a cell, and doesn't show that they would fill the sites. No hybrid checked that transfer of charge, which semilocal functionals tend to overstate.", "The program warned of the electronic state or energy of the bound precursor (density in vacuum)."]}}, "reactions": [{"sort": "scission of its Ru–O bond", "equation": "RuO₄ → RuO₃* + O*", "outcome": "DFT converged a saddle, which in the learned potential leads from the whole precursor to the products. On the way in between the inhibitors, the potential found no hump that lay above both its own top of the reaction and a level 1.1 eV under the gas.", "doubts": ["Some of these results are doubtful; see the notes after them."], "values": [{"quantity": "energy of the saddle, from the layer and the gas apart", "eV": {"r²SCAN+rVV10": -0.29, "optB88-vdW": -0.1, "rev-vdW-DF2": 0.28}, "agreement": "The slab's 3 methods with dispersion disagree on the sign, and span 0.57 eV, or 197% of r²SCAN+rVV10's value."}, {"quantity": "barrier, from the bound precursor to the saddle", "eV": {"r²SCAN+rVV10": 0.67, "optB88-vdW": 0.79, "rev-vdW-DF2": 1.02}, "agreement": "The slab's 3 methods with dispersion span 0.35 eV, or 52% of r²SCAN+rVV10's value."}, {"quantity": "that top less the same reaction's on the clean face, each from its own reactants apart, in its own cell and at its own best site, which needn't be the same one", "eV": {"r²SCAN+rVV10": 6.7, "optB88-vdW": 5.97, "rev-vdW-DF2": 5.89}, "agreement": "The slab's 3 methods with dispersion agree on the sign, and span 0.81 eV, or 12% of r²SCAN+rVV10's value."}, {"quantity": "reaction energy with all the products on the surface, from the layer and the gas apart", "eV": {"r²SCAN+rVV10": -0.28, "optB88-vdW": -0.17, "rev-vdW-DF2": 0.21}, "agreement": "The slab's 3 methods with dispersion disagree on the sign, and span 0.49 eV, or 175% of r²SCAN+rVV10's value."}], "notes": ["optB88-vdW's values are less sure, since the program warned of the reaction's top (changed order)."], "states": [{"state": "the reaction's top", "energy_eV": -0.29, "lengths_Å": {"Ru201–O202": 2.63, "O202–Ti121": 1.84}, "height_of_its_Ru_above_the_undisturbed_layer's_highest_heavy_atom_Å": 1.7, "bonded_neighbours_Å": {"Ti121": "O202 1.84, O189 2.08, N157 2.17, N156 2.18, N150 2.19, N151 2.24", "Ru201": "O204 1.69, O205 1.70, O203 1.71", "O202": "Ti121 1.84, Ti124 1.88"}, "bader_charges_e": {"Ti121": 2.1, "Ru201": 1.91, "O202": -0.99}, "moments_muB": {"cell": 0.29, "Ti121": 0.0, "Ru201": 0.21, "O202": 0.01}, "work_function_eV": 4.44, "dipole_e_Å": -1.95}, {"state": "the products on the surface", "energy_eV": -0.28, "lengths_Å": {"Ru201–O202": 3.09, "O202–Ti121": 1.83}, "height_of_its_Ru_above_the_undisturbed_layer's_highest_heavy_atom_Å": 2.1, "bonded_neighbours_Å": {"Ti121": "O202 1.83, O189 2.07, N157 2.18, N156 2.19, N150 2.19, N151 2.24", "Ru201": "O204 1.69, O205 1.70, O203 1.72", "O202": "Ti121 1.83, Ti124 1.86"}, "bader_charges_e": {"Ti121": 2.11, "Ru201": 1.8, "O202": -0.95}, "moments_muB": {"cell": 0.52, "Ti121": 0.0, "Ru201": 0.3, "O202": 0.0}, "work_function_eV": 4.57, "dipole_e_Å": -2.07}], "notes_on_the_results": {"doubts": ["Its product has a RuO₃ with no bond to the face or the layer. Whether that would stay wasn't calculated.", "The single point of the reaction's top lies 0.10 eV below the run that made its structure, so the two are probably in different electronic states."]}}, {"sort": "an attack at a C–H bond of the inhibitor's, whose carbon is bonded to O", "equation": "[CO₂]H* + RuO₄ → [CO₂]ORuO₂(OH)*", "outcome": "DFT converged a saddle, which in the learned potential leads from the whole precursor to the products. On the way in between the inhibitors, the potential found no hump that lay above both its own top of the reaction and a level 1.1 eV under the gas.", "doubts": ["Some of these results are doubtful; see the notes after them."], "values": [{"quantity": "energy of the saddle, from the layer and the gas apart", "eV": {"r²SCAN+rVV10": -0.52, "optB88-vdW": -0.23, "rev-vdW-DF2": -0.11}, "agreement": "The slab's 3 methods with dispersion agree on the sign, and span 0.41 eV, or 79% of r²SCAN+rVV10's value."}, {"quantity": "barrier, from the bound precursor to the saddle", "eV": {"r²SCAN+rVV10": 0.44, "optB88-vdW": 0.67, "rev-vdW-DF2": 0.63}, "agreement": "The slab's 3 methods with dispersion span 0.23 eV, or 52% of r²SCAN+rVV10's value."}, {"quantity": "reaction energy with all the products on the surface, from the layer and the gas apart", "eV": {"r²SCAN+rVV10": -2.47, "optB88-vdW": -2.06, "rev-vdW-DF2": -1.93}, "agreement": "The slab's 3 methods with dispersion agree on the sign, and span 0.54 eV, or 22% of r²SCAN+rVV10's value."}], "notes": ["optB88-vdW's values are less sure, since the program warned of the reaction's top and the products on the surface (density in vacuum).", "rev-vdW-DF2's values are less sure, since the program warned of the reaction's top and the products on the surface (density in vacuum)."], "states": [{"state": "the reaction's top", "energy_eV": -0.52, "lengths_Å": {"H168–O202": 1.38, "C166–O203": 1.41, "C166–H168": 1.27}, "height_of_its_Ru_above_the_undisturbed_layer's_highest_heavy_atom_Å": 2.6, "bonded_neighbours_Å": {"C166": "H168 1.27, O165 1.33, O167 1.36, O203 1.41", "H168": "C166 1.27", "O202": "Ru201 1.78", "O203": "C166 1.41, Ru201 1.88"}, "bader_charges_e": {"C166": 1.69, "H168": 0.27, "O202": -0.74, "O203": -0.94}, "moments_muB": {"cell": 1.23, "C166": 0.05, "H168": 0.0, "O202": 0.15, "O203": 0.01}, "work_function_eV": 4.75, "dipole_e_Å": -2.25}, {"state": "the products on the surface", "energy_eV": -2.47, "lengths_Å": {"H168–O202": 0.97, "C166–O203": 1.3, "C166–H168": 2.52}, "height_of_its_Ru_above_the_undisturbed_layer's_highest_heavy_atom_Å": 2.7, "bonded_neighbours_Å": {"C166": "O165 1.27, O167 1.28, O203 1.30", "H168": "O202 0.97", "O202": "H168 0.97, Ru201 1.89", "O203": "C166 1.30, Ru201 1.97"}, "bader_charges_e": {"C166": 2.37, "H168": 0.6, "O202": -1.02, "O203": -1.13}, "moments_muB": {"cell": 0.55, "C166": 0.0, "H168": 0.0, "O202": -0.01, "O203": 0.0}, "work_function_eV": 4.71, "dipole_e_Å": -2.21}], "positions_Å": {"the reaction's top": "O165 1.57 3.72 14.34; C166 2.21 2.76 15.01; O167 2.56 1.66 14.31; H168 3.27 3.15 15.58; Ru201 2.67 1.86 17.59; O202 3.91 2.81 16.75; O203 1.54 2.43 16.20; O204 2.90 0.17 17.52; O205 2.25 2.49 19.11"}, "notes_on_the_results": {"doubts": ["The program warned of the electronic state or energy of the reaction's top (density in vacuum).", "The program warned of the electronic state or energy of the products on the surface (density in vacuum)."]}}], "rates": {"celsius": [150, 250, 350], "gas_pressure_Pa": 10, "log10_collisions_with_a_site_per_second": [4.3, 4.3, 4.2], "the_whole_molecule": {"vibrations": "estimated", "entropy_of_adsorption_J_per_mol_K_at_250_C_and_1_bar": -141, "desorption": {"log10_prefactor_per_second_at_250_C": 15.4, "arrhenius_activation_energy_eV_at_250_C": {"r²SCAN+rVV10": 0.84, "rev-vdW-DF2": 0.63, "optB88-vdW": 0.78}, "log10_rate_constant_per_second": {"r²SCAN+rVV10": [5.3, 7.3, 8.6], "rev-vdW-DF2": [7.9, 9.3, 10.3], "optB88-vdW": [6.1, 7.9, 9.1], "spread": [2.6, 2.0, 1.7]}}, "log10_share_of_sites_taken_if_it_did_not_react": {"r²SCAN+rVV10": [-1.1, -3.0, -4.3], "rev-vdW-DF2": [-3.6, -5.1, -6.1], "optB88-vdW": [-1.8, -3.6, -4.9], "spread": [2.5, 2.1, 1.8]}}, "reactions": [{"equation": "RuO₄ → RuO₃* + O*", "note": "By r²SCAN+rVV10 at 150 °C its product mostly falls back, so its rate rests on the assumed further step, and would be higher if that is quicker.", "vibrations": "from the clean face and estimated", "over_its_transition_state_from_the_bound_molecule": {"log10_prefactor_per_second_at_250_C": 10.8, "log10_rate_constant_per_second": {"r²SCAN+rVV10": [3.3, 4.8, 5.7], "rev-vdW-DF2": [-0.9, 1.4, 2.9], "optB88-vdW": [1.9, 3.6, 4.7], "spread": [4.2, 3.4, 2.8]}}, "log10_rate_per_site_per_second_if_it_were_the_only_reaction": {"r²SCAN+rVV10": [-10.2, -10.7, -11.0], "rev-vdW-DF2": [-16.0, -15.4, -15.0], "optB88-vdW": [-11.5, -11.8, -11.9], "spread": [5.8, 4.7, 4.0]}}, {"equation": "[CO₂]H* + RuO₄ → [CO₂]ORuO₂(OH)*, where the inhibitor's group is in square brackets", "vibrations": "estimated", "over_its_transition_state_from_the_bound_molecule": {"log10_prefactor_per_second_at_250_C": 10.8, "arrhenius_activation_energy_eV_at_250_C": {"r²SCAN+rVV10": 0.34, "rev-vdW-DF2": 0.54, "optB88-vdW": 0.57}, "log10_rate_constant_per_second": {"r²SCAN+rVV10": [6.7, 7.5, 8.0], "rev-vdW-DF2": [4.4, 5.6, 6.5], "optB88-vdW": [4.0, 5.3, 6.2], "spread": [2.7, 2.2, 1.8]}}, "log10_reverse_rate_constant_per_second": {"r²SCAN+rVV10": [-10.2, -5.9, -3.0], "rev-vdW-DF2": [-8.6, -4.6, -1.9], "optB88-vdW": [-8.7, -4.7, -2.0], "spread": [1.6, 1.3, 1.1]}, "log10_chance_that_a_colliding_molecule_reacts_before_it_leaves": {"r²SCAN+rVV10": [0.0, -0.2, -0.6], "rev-vdW-DF2": [-3.5, -3.7, -3.8], "optB88-vdW": [-2.1, -2.6, -2.9], "spread": [3.5, 3.5, 3.2]}, "log10_rate_per_site_per_second_if_it_were_the_only_reaction": {"r²SCAN+rVV10": [4.3, 4.1, 3.6], "rev-vdW-DF2": [0.8, 0.5, 0.4], "optB88-vdW": [2.2, 1.7, 1.3], "spread": [3.5, 3.6, 3.2]}}]}}, "on_the_layer_with_one_molecule_missing": {"the_layer_alone": {"room_above_the_roomiest_site_Å": 3.3, "work_function_eV": 3.46, "dipole_e_Å": -0.95}, "binding": {"value": {"quantity": "adsorption energy of the whole precursor, which is negative where it binds", "eV": {"r²SCAN+rVV10": -4.77, "optB88-vdW": -4.17, "rev-vdW-DF2": -3.78}, "agreement": "The slab's 3 methods with dispersion agree on the sign, and span 0.99 eV, or 21% of r²SCAN+rVV10's value."}, "held_by": "bonding of its O to the face's Ti", "shortest_distances_Å": {"its O to the face's Ti": 1.76}, "height_of_its_Ru_above_the_undisturbed_layer's_highest_heavy_atom_Å": 0.8, "bader_charge_of_the_bound_molecule_e": -1.52}, "reactions": [{"sort": "scission of its Ru–O bond", "equation": "RuO₄ → RuO₃* + O*", "outcome": "DFT converged a saddle, which in the learned potential leads from the whole precursor to the products. On the way in between the inhibitors, the potential found no hump that lay above both its own top of the reaction and a level 1.1 eV under the gas.", "values": [{"quantity": "energy of the saddle, from the layer and the gas apart", "eV": {"r²SCAN+rVV10": -4.09, "optB88-vdW": -3.68, "rev-vdW-DF2": -3.24}, "agreement": "The slab's 3 methods with dispersion agree on the sign, and span 0.85 eV, or 21% of r²SCAN+rVV10's value."}, {"quantity": "barrier, from the bound precursor to the saddle", "eV": {"r²SCAN+rVV10": 0.68, "optB88-vdW": 0.5, "rev-vdW-DF2": 0.54}, "agreement": "The slab's 3 methods with dispersion span 0.18 eV, or 26% of r²SCAN+rVV10's value."}, {"quantity": "that top less the same reaction's on the clean face, each from its own reactants apart, in its own cell and at its own best site, which needn't be the same one", "eV": {"r²SCAN+rVV10": 2.9, "optB88-vdW": 2.39, "rev-vdW-DF2": 2.38}, "agreement": "The slab's 3 methods with dispersion agree on the sign, and span 0.52 eV, or 18% of r²SCAN+rVV10's value."}, {"quantity": "reaction energy with all the products on the surface, from the layer and the gas apart", "eV": {"r²SCAN+rVV10": -4.15, "optB88-vdW": -3.77, "rev-vdW-DF2": -3.33}, "agreement": "The slab's 3 methods with dispersion agree on the sign, and span 0.82 eV, or 20% of r²SCAN+rVV10's value."}], "states": [{"state": "the reaction's top", "energy_eV": -4.09, "lengths_Å": {"Ru197–O198": 2.7, "Ru197–Ti121": 3.6, "O198–Ti121": 3.39}, "height_of_its_Ru_above_the_undisturbed_layer's_highest_heavy_atom_Å": 1.2, "bonded_neighbours_Å": {"Ti121": "O199 1.74, N157 2.12, N150 2.14, N156 2.14, N151 2.17, N101 2.38", "Ru197": "O201 1.67, O200 1.69, O199 1.92", "O198": "Ti133 1.64"}, "bader_charges_e": {"Ti121": 2.04, "Ru197": 1.68, "O198": -0.93}, "moments_muB": {"cell": 0.41, "Ti121": -0.01, "Ru197": 0.37, "O198": 0.02}, "work_function_eV": 4.35, "dipole_e_Å": -1.86}, {"state": "the products on the surface", "energy_eV": -4.15, "lengths_Å": {"Ru197–O198": 3.64, "Ru197–Ti121": 3.63, "O198–Ti121": 3.49}, "height_of_its_Ru_above_the_undisturbed_layer's_highest_heavy_atom_Å": 1.3, "bonded_neighbours_Å": {"Ti121": "O199 1.73, N157 2.14, N156 2.14, N151 2.15, N150 2.16, N101 2.39", "Ru197": "O201 1.68, O200 1.68, O199 1.90", "O198": "Ti133 1.62"}, "bader_charges_e": {"Ti121": 2.04, "Ru197": 1.58, "O198": -0.89}, "work_function_eV": 4.49, "dipole_e_Å": -2.0}], "positions_Å": {"the reaction's top": "N101 0.00 0.00 10.24; Ti121 0.00 -0.01 12.61; Ti133 -1.32 2.66 12.79; N150 -2.00 0.66 12.26; N151 0.68 2.02 12.25; N156 -0.69 -2.02 12.34; N157 1.99 -0.64 12.26; Ru197 -0.24 0.74 16.13; O198 -1.29 2.55 14.43; O199 0.01 0.09 14.35; O200 1.20 0.31 16.89; O201 -1.67 1.20 16.86"}}], "not_searched": ["No further reaction was searched, since in the learned potential the precursor reacts freely with the face itself."], "note_on_the_rates": "The bound precursor hardly leaves at these temperatures, so its metal is taken up however slowly it then reacts.", "rates": {"celsius": [150, 250, 350], "gas_pressure_Pa": 10, "log10_collisions_with_a_site_per_second": [4.3, 4.3, 4.2], "the_whole_molecule": {"vibrations": "estimated", "entropy_of_adsorption_J_per_mol_K_at_250_C_and_1_bar": -187, "desorption": {"log10_prefactor_per_second_at_250_C": 17.8, "arrhenius_activation_energy_eV_at_250_C": {"r²SCAN+rVV10": 4.74, "rev-vdW-DF2": 3.76, "optB88-vdW": 4.15}, "log10_rate_constant_per_second": {"r²SCAN+rVV10": [-38.7, -27.9, -20.6], "rev-vdW-DF2": [-27.0, -18.4, -12.6], "optB88-vdW": [-31.6, -22.2, -15.8], "spread": [11.7, 9.5, 8.0]}}, "log10_share_of_sites_taken_if_it_did_not_react": {"r²SCAN+rVV10": [0.0, 0.0, 0.0], "rev-vdW-DF2": [0.0, 0.0, 0.0], "optB88-vdW": [0.0, 0.0, 0.0], "spread": [0.0, 0.0, 0.0]}}, "reactions": [{"equation": "RuO₄ → RuO₃* + O*", "note": "By r²SCAN+rVV10 at 150 °C its product mostly falls back, so its rate rests on the assumed further step, and would be higher if that is quicker.", "vibrations": "from the clean face and estimated", "over_its_transition_state_from_the_bound_molecule": {"log10_prefactor_per_second_at_250_C": 13.2, "arrhenius_activation_energy_eV_at_250_C": {"r²SCAN+rVV10": 0.72, "rev-vdW-DF2": 0.59, "optB88-vdW": 0.54}, "log10_rate_constant_per_second": {"r²SCAN+rVV10": [4.6, 6.2, 7.3], "rev-vdW-DF2": [6.2, 7.5, 8.4], "optB88-vdW": [6.7, 8.0, 8.8], "spread": [2.1, 1.8, 1.5]}}, "log10_reverse_rate_constant_per_second": {"r²SCAN+rVV10": [11.6, 11.7, 11.8], "rev-vdW-DF2": [11.3, 11.5, 11.6], "optB88-vdW": [11.3, 11.5, 11.6], "spread": [0.3, 0.2, 0.2]}, "log10_rate_of_first_reaching_its_product_per_site_per_second": {"r²SCAN+rVV10": [4.1, 4.2, 4.2], "rev-vdW-DF2": [4.3, 4.3, 4.2], "optB88-vdW": [4.3, 4.3, 4.2], "spread": [0.2, 0.1, 0.0]}, "log10_rate_per_site_per_second": {"r²SCAN+rVV10": [-7.1, -5.5, -4.5], "rev-vdW-DF2": [-5.1, -4.0, -3.2], "optB88-vdW": [-4.5, -3.5, -2.8], "spread": [2.6, 2.0, 1.7]}}]}}, "run_times": ["annealing of the layer with the learned potential PET-MAD and D3(BJ), 2 runs (196 to 200 atoms): 344 to 420 s each on 16 vCPUs (AMD EPYC, Intel Xeon).", "search for the precursor's poses on the layer with the learned potential PET-MAD and D3(BJ), 2 runs (201 to 205 atoms): 566 to 678 s each on 16 vCPUs (Intel Xeon).", "search for the precursor's reaction in the layer with the learned potential PET-MAD and D3(BJ), 3 runs (201 to 205 atoms): 1,700 to 3,411 s each on 16 vCPUs (AMD EPYC, Intel Xeon).", "r²SCAN+rVV10 relaxation of a molecule in the DFT code, with the learned potential PET-MAD choosing the steps (5 atoms): 27 s on 8 vCPUs (AMD EPYC).", "r²SCAN+rVV10 single point of a molecule in the DFT code, with a search for lower electronic states (5 atoms): 35 s on 8 vCPUs (AMD EPYC).", "r²SCAN+rVV10 relaxation, with the learned potential PET-MAD choosing the steps, 10 runs (196 to 205 atoms): 115 to 1,110 s each on 16 vCPUs (AMD EPYC, Intel Xeon).", "anneals by molecular dynamics, and relaxations with a learned potential, and not DFT, 6 runs (201 to 205 atoms): 121 to 237 s each on one shared H100.", "r²SCAN+rVV10 single point, with a search for lower electronic states, 10 runs (196 to 205 atoms): 904 to 8,768 s each on 16 vCPUs (AMD EPYC, Intel Xeon).", "r²SCAN+rVV10 search for a saddle in the DFT code, with the learned potential PET-MAD choosing the steps, 4 runs (201 to 205 atoms): 594 to 1,193 s each on 16 vCPUs (AMD EPYC).", "r²SCAN+rVV10 search for a saddle in the DFT code, with the learned potential PET-MAD choosing the steps, 3 runs (201 to 205 atoms): 1,334 to 7,256 s each on 32 vCPUs (AMD EPYC, Intel Xeon).", "r²SCAN+rVV10 single point, with a search for lower electronic states, 6 runs (201 to 205 atoms): 525 to 4,162 s each on 32 vCPUs (AMD EPYC, Intel Xeon).", "r²SCAN+rVV10 relaxation, with the learned potential PET-MAD choosing the steps, 3 runs (201 to 205 atoms): 535 to 1,050 s each on 32 vCPUs (AMD EPYC, Intel Xeon).", "rev-vdW-DF2 single point, with a search for lower electronic states, 3 runs (196 to 201 atoms): 727 to 1,249 s each on 16 vCPUs (AMD EPYC, Intel Xeon).", "optB88-vdW single point, with a search for lower electronic states, 3 runs (196 to 201 atoms): 739 to 1,818 s each on 16 vCPUs (Intel Xeon).", "rev-vdW-DF2 single point of a molecule in the DFT code, with a search for lower electronic states (5 atoms): 14 s on 8 vCPUs (AMD EPYC).", "optB88-vdW single point of a molecule in the DFT code, with a search for lower electronic states (5 atoms): 13 s on 8 vCPUs (AMD EPYC).", "rev-vdW-DF2 single point, with a search for lower electronic states, 7 runs (201 to 205 atoms): 380 to 1,210 s each on 32 vCPUs (AMD EPYC, Intel Xeon).", "optB88-vdW single point, with a search for lower electronic states, 7 runs (201 to 205 atoms): 537 to 2,247 s each on 32 vCPUs (AMD EPYC, Intel Xeon)."]}